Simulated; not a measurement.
{"material": "amorphous Ba₂Lu₂O₅ on GaN", "family": "amorphous insulators on GaN and silicon carbide", "design": {"channel": "GaN", "host": "Lu", "guest": "Ba", "share": 0.5, "nitrogen": 0}, "what": "one cell of amorphous Ba₂Lu₂O₅", "formula": "Ba20Lu20O50", "method": "Quenched from the melt with the learned potential PET-MAD, which also gave the vibrations, and relaxed with its cell in r²SCAN (our DFT code). The gap with vibrations is from one snapshot, so its difference from the gap at rest is noisy. A gap is at Γ. It passes over one filled level for every 20 anions, and up to as many empty ones that are spread over fewer than ten atoms. The optical permittivity is from r²SCAN in VASP.", "check_against_measurements": {"summary": "Barriers for holes were compared with 18 photoemission values from three groups, mostly of simple oxides on GaN. A change of insulator within one group's values was 0.63 eV off, against 1.03 eV for predicting no change, but among the metal oxides alone it was hardly better than predicting no change. Barriers for electrons failed the same check (1.6 eV off, no better than no change), and oxynitrides, the interface's own dipole and the other properties are unchecked.", "properties": {"barrier for holes": {"bar": "missed, with an error in a change of 0.63 eV, where 0.5 was allowed and predicting no change gives 1.03", "least_change_taken_as_resolved": "0.65 eV"}}, "failed": {"barrier for electrons": "an error in a change of 1.63 eV, against a bar of 0.50 and 1.60 for predicting no change"}}, "known_limit": "Against 12 measured cases on GaN and SiC, ten of this method's conduction edges were within about 0.8 eV, as often high as low. MgO's was about 3 eV too low, and that of an oxide of Al and Ti 1.5 eV too high. So a change in the barrier for electrons between insulators was no better than predicting none.", "caveats": ["By our own rule, a cell is partly crystallised if its cations' strongest Bragg peak is over half a perfect crystal's. Glassy ones have 0.15 to 0.4 of it, and some lie between.", "The hybrid's gaps of these glasses can miss those of real films by about 2 eV either way. Silica's is 9.9 eV against a measured 8.9 (Afanas'ev and Stesmans, 2000), and MgO's barriers on GaN are 2.3 eV for holes and 0.1 for electrons, against a measured 1.2 and 2.8 (Supardan and colleagues, 2019)."], "quench_ps": 14.1, "partly_crystallised": false, "density_g_cm3": 6.833, "optical_permittivity_zz": 3.526, "gap_ev": {"r2scan": 3.134, "hse06": 4.144, "dielectric_dependent_pbe0": 5.166, "dielectric_dependent_pbe0_with_vibrations": 4.878}, "cations": {"Ba": {"anions_around": 5.45, "median_bond_angstrom": 2.71}, "Lu": {"anions_around": 5.1, "median_bond_angstrom": 2.185}}, "largest_force_left_ev_angstrom": 0.048, "structure_from_learned_potential": {"lattice_angstrom": [[11.966, 0.0, 0.0], [0.0, 11.966, 0.0], [0.0, 0.0, 11.966]], "sites_fractional": [["Ba", 0.4408, 0.1319, 0.3784], ["O", 0.8439, 0.0886, 0.9329], ["O", 0.9619, 0.8347, 0.7754], ["Ba", 0.945, 0.0578, 0.6897], ["Lu", 0.7131, 0.0436, 0.4874], ["O", 0.6595, 0.173, 0.3518], ["Ba", 0.8933, 0.6899, 0.9743], ["O", 0.7232, 0.2394, 0.1121], ["O", 0.0637, 0.837, 0.3025], ["O", 0.7, 0.7688, 0.0722], ["Lu", 0.2345, 0.136, 0.812], ["Ba", 0.082, 0.6204, 0.6724], ["Lu", 0.5873, 0.2861, 0.2175], ["O", 0.4355, 0.4567, 0.5638], ["Lu", 0.3855, 0.869, 0.8715], ["Lu", 0.7425, 0.3039, 0.4641], ["O", 0.4252, 0.718, 0.956], ["Lu", 0.5353, 0.5754, 0.4569], ["Ba", 0.5306, 0.0764, 0.7232], ["O", 0.8321, 0.3931, 0.9309], ["O", 0.0499, 0.0481, 0.1538], ["Ba", 0.5962, 0.6029, 0.9709], ["O", 0.7416, 0.9242, 0.6337], ["O", 0.0366, 0.2752, 0.0094], ["O", 0.1785, 0.4499, 0.5576], ["O", 0.2436, 0.731, 0.1672], ["O", 0.7365, 0.702, 0.8122], ["Ba", 0.2741, 0.8793, 0.5859], ["Lu", 0.1135, 0.8714, 0.8646], ["Lu", 0.5187, 0.344, 0.6797], ["Lu", 0.8264, 0.7758, 0.6842], ["Lu", 0.225, 0.3643, 0.7011], ["O", 0.8784, 0.3058, 0.3292], ["O", 0.5397, 0.9751, 0.5029], ["Ba", 0.1402, 0.0607, 0.3471], ["O", 0.5764, 0.4396, 0.1269], ["O", 0.9511, 0.5612, 0.8102], ["Ba", 0.4047, 0.621, 0.7247], ["Ba", 0.8417, 0.1164, 0.2384], ["Lu", 0.9579, 0.853, 0.4372], ["O", 0.9218, 0.7082, 0.5423], ["O", 0.0563, 0.806, 0.0135], ["O", 0.4887, 0.9807, 0.9688], ["Ba", 0.4288, 0.8022, 0.171], ["O", 0.4583, 0.3668, 0.3299], ["O", 0.3703, 0.265, 0.7403], ["O", 0.5115, 0.8466, 0.7441], ["O", 0.3019, 0.9858, 0.2235], ["Lu", 0.8141, 0.5729, 0.4647], ["Lu", 0.4256, 0.4991, 0.2151], ["Lu", 0.7515, 0.2391, 0.9419], ["O", 0.2401, 0.2376, 0.4023], ["O", 0.6777, 0.6783, 0.5276], ["O", 0.0288, 0.5223, 0.0662], ["O", 0.8438, 0.1585, 0.5262], ["O", 0.0877, 0.0442, 0.8533], ["Ba", 0.6861, 0.9083, 0.9233], ["Lu", 0.0127, 0.4288, 0.9194], ["Ba", 0.4526, 0.3262, 0.957], ["Ba", 0.713, 0.7576, 0.2728], ["Lu", 0.3651, 0.0616, 0.069], ["O", 0.3361, 0.463, 0.0678], ["O", 0.8592, 0.4288, 0.5573], ["O", 0.6754, 0.4672, 0.4158], ["O", 0.6184, 0.2447, 0.8289], ["O", 0.323, 0.0033, 0.7447], ["O", 0.8659, 0.6154, 0.3034], ["O", 0.8092, 0.9367, 0.3803], ["O", 0.2342, 0.7711, 0.7741], ["Ba", 0.0948, 0.6198, 0.2686], ["Ba", 0.199, 0.3198, 0.1436], ["Ba", 0.0197, 0.3015, 0.4985], ["Lu", 0.0087, 0.1087, 0.9948], ["O", 0.4593, 0.1865, 0.1564], ["O", 0.1736, 0.4677, 0.8264], ["O", 0.5417, 0.4786, 0.7934], ["O", 0.1217, 0.2285, 0.7012], ["O", 0.5086, 0.6408, 0.2919], ["O", 0.6093, 0.2338, 0.5753], ["Ba", 0.7666, 0.4824, 0.7497], ["Ba", 0.229, 0.6221, 0.9829], ["O", 0.2545, 0.9255, 0.9883], ["Ba", 0.8366, 0.4363, 0.1706], ["Lu", 0.3072, 0.3971, 0.4354], ["Lu", 0.15, 0.8821, 0.1437], ["Lu", 0.5758, 0.8222, 0.5851], ["O", 0.2819, 0.1845, 0.9763], ["O", 0.2595, 0.4865, 0.2983], ["O", 0.4406, 0.716, 0.5404], ["O", 0.0675, 0.9522, 0.5287]]}, "structure_after_r2scan": {"lattice_angstrom": [[12.009, -0.07, -0.08], [-0.07, 12.0, -0.402], [-0.08, -0.402, 11.895]], "sites_fractional": [["Ba", 0.4552, 0.1424, 0.385], ["O", 0.8331, 0.0906, 0.9684], ["O", 0.9679, 0.8241, 0.7784], ["Ba", 0.9512, 0.0526, 0.6928], ["Lu", 0.725, 0.0259, 0.4869], ["O", 0.667, 0.139, 0.3611], ["Ba", 0.9, 0.6911, 0.9641], ["O", 0.6996, 0.2796, 0.1183], ["O", 0.084, 0.8393, 0.3017], ["O", 0.7063, 0.7852, 0.0675], ["Lu", 0.2313, 0.1343, 0.8159], ["Ba", 0.0814, 0.6095, 0.6724], ["Lu", 0.5705, 0.3546, 0.2272], ["O", 0.381, 0.4286, 0.6085], ["Lu", 0.39, 0.872, 0.8722], ["Lu", 0.7377, 0.2897, 0.4579], ["O", 0.4373, 0.7223, 0.9479], ["Lu", 0.5454, 0.579, 0.425], ["Ba", 0.5189, 0.074, 0.7187], ["O", 0.8366, 0.3741, 0.919], ["O", 0.0649, 0.0384, 0.1531], ["Ba", 0.605, 0.6056, 0.9766], ["O", 0.7526, 0.9094, 0.6312], ["O", 0.0281, 0.2811, 0.0338], ["O", 0.1535, 0.4398, 0.5586], ["O", 0.2824, 0.7166, 0.172], ["O", 0.7395, 0.6973, 0.7972], ["Ba", 0.2777, 0.8624, 0.5837], ["Lu", 0.1214, 0.8704, 0.8676], ["Lu", 0.506, 0.3376, 0.6941], ["Lu", 0.8352, 0.7637, 0.6742], ["Lu", 0.2307, 0.3571, 0.6931], ["O", 0.8858, 0.2683, 0.329], ["O", 0.5501, 0.9656, 0.5085], ["Ba", 0.1384, 0.0672, 0.3545], ["O", 0.5292, 0.4753, 0.1228], ["O", 0.9524, 0.545, 0.806], ["Ba", 0.4162, 0.6206, 0.7246], ["Ba", 0.8106, 0.1021, 0.2159], ["Lu", 0.9732, 0.8442, 0.434], ["O", 0.9346, 0.698, 0.5292], ["O", 0.0789, 0.7923, 0.0137], ["O", 0.4935, 0.9887, 0.9769], ["Ba", 0.4573, 0.8256, 0.1598], ["O", 0.446, 0.4438, 0.347], ["O", 0.3637, 0.2462, 0.752], ["O", 0.5149, 0.8533, 0.7398], ["O", 0.3136, 0.9951, 0.2278], ["Lu", 0.8195, 0.5619, 0.4482], ["Lu", 0.375, 0.5549, 0.2145], ["Lu", 0.7371, 0.239, 0.9494], ["O", 0.2463, 0.249, 0.3937], ["O", 0.6916, 0.6706, 0.5123], ["O", 0.0201, 0.5329, 0.0497], ["O", 0.8245, 0.16, 0.555], ["O", 0.0834, 0.0428, 0.8643], ["Ba", 0.6872, 0.904, 0.9087], ["Lu", 0.0162, 0.4183, 0.9138], ["Ba", 0.4335, 0.3397, 0.9664], ["Ba", 0.7299, 0.7552, 0.266], ["Lu", 0.3717, 0.0759, 0.0784], ["O", 0.2995, 0.4661, 0.0763], ["O", 0.8478, 0.4244, 0.5457], ["O", 0.6821, 0.4463, 0.3681], ["O", 0.6075, 0.2411, 0.8293], ["O", 0.3152, 0.9936, 0.7497], ["O", 0.8726, 0.6047, 0.289], ["O", 0.8306, 0.9301, 0.3776], ["O", 0.2391, 0.7661, 0.7729], ["Ba", 0.0856, 0.6265, 0.2403], ["Ba", 0.2028, 0.3115, 0.1651], ["Ba", 0.0082, 0.29, 0.5085], ["Lu", 0.0073, 0.1115, 0.009], ["O", 0.4487, 0.2201, 0.1764], ["O", 0.1779, 0.4578, 0.826], ["O", 0.5452, 0.4805, 0.7996], ["O", 0.1196, 0.2184, 0.703], ["O", 0.5243, 0.671, 0.2855], ["O", 0.5876, 0.2668, 0.5548], ["Ba", 0.7655, 0.4677, 0.7442], ["Ba", 0.231, 0.6249, 0.9695], ["O", 0.2648, 0.9269, 0.9939], ["Ba", 0.8708, 0.4077, 0.1707], ["Lu", 0.2916, 0.4137, 0.4424], ["Lu", 0.1717, 0.8829, 0.1463], ["Lu", 0.5852, 0.8142, 0.5832], ["O", 0.2786, 0.184, 0.9848], ["O", 0.2303, 0.502, 0.309], ["O", 0.4532, 0.6965, 0.5355], ["O", 0.0737, 0.9503, 0.5346]]}, "run_times": ["r²SCAN and HSE06 on the channel's crystal in our DFT code (4 atoms): 11 s on 16 vCPUs (Intel Xeon).", "melt, quench and vibrations of the glass with PET-MAD, 6 runs (90 atoms): 1,459 to 2,701 s each on 4 vCPUs (AMD EPYC).", "r²SCAN relaxation of the glass in our DFT code, 6 runs (90 atoms): 147 to 677 s each on 16 vCPUs (AMD EPYC, Intel Xeon).", "levels of the glass in our DFT code, once with HSE06 and twice with dielectric-dependent PBE0, 6 runs (90 atoms): 462 to 1,016 s each on 16 vCPUs (AMD EPYC, Intel Xeon).", "melt and quench of the insulator on the channel with PET-MAD, 10 runs (276 atoms): 1,076 to 1,989 s each on 16 vCPUs (AMD EPYC).", "r²SCAN relaxation of the stack in our DFT code, 10 runs (366 atoms): 608 to 1,109 s each on 16 vCPUs (AMD EPYC, Intel Xeon)."]}